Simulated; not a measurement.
{"material": "Rh(111) on ZrO₂(111) (baddeleyite structure)", "family": "metal films on oxides and halides", "design": {"metal": "Rh(111)", "substrate": "ZrO2(111)"}, "interface": "Rh(111) on ZrO₂(111) (baddeleyite structure)", "metal_structure": "fcc", "model": "A clean film on a clean face, at 0 K. It is strained to a common cell with at least six of its atoms to a layer, and never to a smaller one or a multiple of that, even where the two lattices match, so it usually meets the face at many different sites. The work of adhesion is the work to part them, or twice the metal's surface energy if that is less. The contact angle follows from it by the Young–Dupré equation.", "method": "r²SCAN+rVV10 with PAW at 450 eV, in the DFT code. The learned potential PET-MAD searched for the face's reconstruction and the film's placing, and DFT relaxed the lowest that it found, with the ceramic's lower half held and the film's outer layers rigid. There is no dipole correction. Each material's crystal and surface energy, and an insulator's band edges, were calculated once beforehand, and aren't among this design's timed runs.", "check_against_measurements": {"summary": "The work of adhesion was compared with published wetting, mostly read at second hand (Harding 1970, Ogino 1973, Li 1992, Gladkikh 2015, and others). Nearly all is of liquid drops, whose works were divided by 0.78, the median ratio of the liquids' measured tensions to the calculated surface energies. On 46 pairs, changes were 0.73 J/m² off, against 0.84 for predicting none, but changes of substrate alone were no better than predicting none, and Fe, Co and Ni on silica came out about 1 J/m² too low. So the least change is supported only for a change of metal. A single contact angle, fitted to all pairs, does better, at 0.60. Pairs that reacted in the laboratory were left out, though some are allowed here, such as Ti on MgO. The angle was not scored, and the height and the barrier are unchecked. Three pairs that were found later, on Y₂O₃ and BaTiO₃, were missed by 0.4 to 0.6 J/m², and leave those figures nearly as they are. Only 16 of the listed crystals were compared, so the rest are unchecked, as are films of Sb, Bi and compounds.", "properties": {"work of adhesion": {"bar": "missed, with an error in a change of 0.73 J/m² where at most 0.45 was allowed, and 73% of signs right where 80% were needed", "least_change_taken_as_resolved": "0.8 J/m²"}}, "failed": {"a work of adhesion's change between two substrates": "an error in a change of 0.68 J/m², against a bar of 0.45 and 0.60 for predicting no change"}}, "work_of_adhesion_J_per_m2": 1.47, "work_to_part_J_per_m2": 1.47, "work_to_part_before_sides_relax_J_per_m2": 1.87, "work_to_part_by_PET_MAD_J_per_m2": 0.9, "given_back_as_sides_relax_J_per_m2": {"film": 0.11, "ceramic": 0.29}, "contact_angle_degrees": 117, "metal_surface_energy_J_per_m2": 2.67, "ceramic_surface_energy_mean_of_both_faces_J_per_m2": 1.57, "first_layer_above_highest_ceramic_atom_angstrom": 1.68, "first_layer_to_nearest_ceramic_atom": {"Rh–O": {"least_angstrom": 2.01, "mean_angstrom": 2.5, "film_atoms": 16, "film_atoms_near_the_least": 9, "near_means_within_angstrom": 0.35}, "Rh–Zr": {"least_angstrom": 2.87, "mean_angstrom": 3.08, "film_atoms": 16, "film_atoms_near_the_least": 13, "near_means_within_angstrom": 0.35}}, "in_the_top_angstrom_of_a_cell_of_the_bare_face": "4 O and 1 Zr", "area_angstrom2": 98.8, "film_principal_strains": [0.0506, -0.0538], "angle_as_laid_between_film_shortest_in_plane_bond_and_face_shortest_repeat_degrees": 17.4, "k_mesh": [4, 2, 1], "electron_barrier_with_HSE06_edges_eV": 1.91, "ceramic_HSE06_gap_on_its_mesh_eV": 5.23, "barrier_range_over_the_middle_atoms_eV": 0.86, "barrier_definition": "The bulk's HSE06 conduction edge, lined up on the electrostatic potential at the slab's middle atoms, less the slab's r²SCAN+rVV10 Fermi level. The range is the span of those atoms' line-ups. That span is between single sites of a thin, relaxed slab, and isn't the mean's error. In 173 test designs the innermost atoms alone moved the mean by at most about 0.25 eV.", "bulk_HSE06_and_r2SCAN_edges_seconds_on_16_CPUs": 103, "crystals": ["ZrO₂ is indexed in P21/c, with a = 5.131 Å, b = 5.232 Å, c = 5.290 Å, β = 99.2°, as DFT relaxed it."], "structure_relaxed_by_PET_MAD": {"cell_angstrom": [[7.328, 0.0, 0.0], [1.041, 13.487, 0.0], [0.0, 0.0, 27.148]], "elements": ["O", "O", "O", "O", "O", "O", "O", "O", "Zr", "Zr", "Zr", "Zr", "Zr", "Zr", "Zr", "Zr", "O", "O", "O", "O", "O", "O", "O", "O", "O", "O", "O", "O", "O", "O", "O", "O", "Zr", "Zr", "Zr", "Zr", "Zr", "Zr", "Zr", "Zr", "O", "O", "O", "O", "O", "O", "O", "O", "O", "O", "O", "O", "O", "O", "O", "O", "Zr", "Zr", "Zr", "Zr", "Zr", "Zr", "Zr", "Zr", "O", "O", "O", "O", "O", "O", "O", "O", "Rh", "Rh", "Rh", "Rh", "Rh", "Rh", "Rh", "Rh", "Rh", "Rh", "Rh", "Rh", "Rh", "Rh", "Rh", "Rh", "Rh", "Rh", "Rh", "Rh", "Rh", "Rh", "Rh", "Rh", "Rh", "Rh", "Rh", "Rh", "Rh", "Rh", "Rh", "Rh", "Rh", "Rh", "Rh", "Rh", "Rh", "Rh", "Rh", "Rh", "Rh", "Rh", "Rh", "Rh", "Rh", "Rh", "Rh", "Rh", "Rh", "Rh", "Rh", "Rh", "Rh", "Rh", "Rh", "Rh", "Rh", "Rh", "Rh", "Rh", "Rh", "Rh", "Rh", "Rh"], "positions_angstrom": [[3.321, 3.567, 5.5], [7.505, 10.31, 5.5], [6.253, 2.902, 5.769], [3.109, 9.646, 5.769], [1.007, 5.459, 5.839], [5.191, 12.203, 5.839], [4.826, 6.27, 6.024], [1.682, 13.013, 6.024], [2.987, 5.273, 6.437], [7.171, 12.016, 6.437], [6.577, 4.881, 6.503], [3.433, 11.625, 6.503], [4.346, 2.312, 6.693], [1.203, 9.055, 6.693], [0.361, 1.599, 6.773], [4.546, 8.342, 6.773], [5.783, 0.697, 7.093], [2.639, 7.441, 7.093], [2.43, 1.574, 7.156], [6.615, 8.318, 7.156], [4.626, 4.116, 7.619], [1.482, 10.86, 7.619], [0.308, 3.471, 7.751], [4.493, 10.214, 7.751], [6.794, 5.826, 8.326], [3.65, 12.57, 8.326], [2.45, 5.175, 8.499], [6.634, 11.918, 8.499], [0.43, 0.945, 8.73], [4.614, 7.689, 8.73], [4.364, 1.859, 8.908], [1.22, 8.602, 8.908], [2.452, 0.882, 9.282], [6.636, 7.625, 9.282], [5.877, 0.402, 9.359], [2.733, 7.146, 9.359], [0.571, 4.445, 9.516], [4.755, 11.188, 9.516], [4.031, 3.974, 9.634], [0.896, 10.724, 9.636], [2.156, 2.99, 9.994], [6.344, 9.744, 10.004], [6.022, 3.92, 10.196], [2.903, 10.638, 10.204], [0.883, 6.385, 10.364], [5.063, 13.127, 10.384], [3.834, 5.782, 10.564], [8.078, 12.552, 10.521], [6.162, 1.381, 11.175], [3.005, 8.098, 11.237], [1.933, 0.771, 11.362], [6.06, 7.506, 11.306], [4.044, 3.306, 11.735], [0.909, 10.156, 11.718], [0.644, 4.076, 11.769], [4.837, 10.874, 11.824], [6.073, 3.177, 12.216], [2.934, 9.915, 12.232], [2.18, 2.672, 12.212], [6.399, 9.38, 12.178], [8.318, 13.433, 12.358], [4.127, 6.662, 12.408], [7.643, 6.212, 12.402], [4.497, 12.961, 12.437], [5.775, 5.344, 12.735], [2.592, 12.067, 12.807], [2.306, 5.831, 12.979], [6.492, 12.8, 12.963], [0.331, 1.866, 13.11], [4.574, 8.639, 13.109], [3.464, 1.339, 13.384], [7.778, 8.089, 13.12], [6.755, 3.834, 15.191], [8.832, 5.403, 14.872], [8.026, 7.972, 15.129], [7.321, 10.494, 15.14], [11.462, 4.558, 15.174], [10.716, 7.108, 15.243], [9.98, 9.669, 15.177], [9.334, 12.168, 14.93], [7.52, 1.291, 15.098], [13.327, 6.28, 15.112], [12.588, 8.856, 15.073], [11.932, 11.363, 15.139], [11.244, 13.924, 15.194], [9.472, 2.966, 15.241], [13.955, 12.979, 15.044], [12.219, 2.073, 14.936], [6.32, 2.295, 17.258], [8.315, 4.001, 17.302], [7.607, 6.498, 17.257], [6.855, 9.035, 17.258], [11.026, 3.103, 17.327], [10.285, 5.658, 17.33], [9.515, 8.201, 17.327], [8.844, 10.735, 17.316], [8.138, 13.248, 17.189], [12.962, 4.825, 17.339], [12.255, 7.347, 17.312], [11.518, 9.884, 17.341], [10.797, 12.443, 17.264], [9.011, 1.466, 17.349], [13.508, 11.559, 17.286], [12.816, 14.055, 17.31], [5.938, 0.819, 19.461], [7.9, 2.505, 19.461], [7.179, 5.034, 19.461], [6.458, 7.563, 19.461], [10.583, 1.662, 19.461], [9.862, 4.191, 19.461], [9.141, 6.72, 19.461], [8.42, 9.249, 19.461], [7.699, 11.777, 19.461], [12.545, 3.348, 19.461], [11.824, 5.877, 19.461], [11.103, 8.406, 19.461], [10.382, 10.934, 19.461], [9.661, 13.463, 19.461], [13.065, 10.092, 19.461], [12.344, 12.62, 19.461], [6.765, 3.629, 21.648], [8.727, 5.315, 21.648], [8.006, 7.844, 21.648], [7.285, 10.373, 21.648], [11.41, 4.472, 21.648], [10.689, 7.001, 21.648], [9.968, 9.53, 21.648], [9.248, 12.058, 21.648], [7.486, 1.1, 21.648], [13.372, 6.158, 21.648], [12.652, 8.687, 21.648], [11.93, 11.216, 21.648], [11.21, 13.744, 21.648], [9.448, 2.786, 21.648], [13.893, 12.901, 21.648], [12.131, 1.943, 21.648]]}, "structure_relaxed_by_DFT": {"cell_angstrom": [[7.328, 0.0, 0.0], [1.041, 13.487, 0.0], [0.0, 0.0, 27.148]], "elements": ["O", "O", "O", "O", "O", "O", "O", "O", "Zr", "Zr", "Zr", "Zr", "Zr", "Zr", "Zr", "Zr", "O", "O", "O", "O", "O", "O", "O", "O", "O", "O", "O", "O", "O", "O", "O", "O", "Zr", "Zr", "Zr", "Zr", "Zr", "Zr", "Zr", "Zr", "O", "O", "O", "O", "O", "O", "O", "O", "O", "O", "O", "O", "O", "O", "O", "O", "Zr", "Zr", "Zr", "Zr", "Zr", "Zr", "Zr", "Zr", "O", "O", "O", "O", "O", "O", "O", "O", "Rh", "Rh", "Rh", "Rh", "Rh", "Rh", "Rh", "Rh", "Rh", "Rh", "Rh", "Rh", "Rh", "Rh", "Rh", "Rh", "Rh", "Rh", "Rh", "Rh", "Rh", "Rh", "Rh", "Rh", "Rh", "Rh", "Rh", "Rh", "Rh", "Rh", "Rh", "Rh", "Rh", "Rh", "Rh", "Rh", "Rh", "Rh", "Rh", "Rh", "Rh", "Rh", "Rh", "Rh", "Rh", "Rh", "Rh", "Rh", "Rh", "Rh", "Rh", "Rh", "Rh", "Rh", "Rh", "Rh", "Rh", "Rh", "Rh", "Rh", "Rh", "Rh", "Rh", "Rh"], "positions_angstrom": [[3.321, 3.567, 5.5], [7.505, 10.31, 5.5], [6.253, 2.902, 5.769], [3.109, 9.646, 5.769], [1.007, 5.459, 5.839], [5.191, 12.203, 5.839], [4.826, 6.27, 6.024], [1.682, 13.013, 6.024], [2.987, 5.273, 6.437], [7.171, 12.016, 6.437], [6.577, 4.881, 6.503], [3.433, 11.625, 6.503], [4.346, 2.312, 6.693], [1.203, 9.055, 6.693], [0.361, 1.599, 6.773], [4.546, 8.342, 6.773], [5.783, 0.697, 7.093], [2.639, 7.441, 7.093], [2.43, 1.574, 7.156], [6.615, 8.318, 7.156], [4.626, 4.116, 7.619], [1.482, 10.86, 7.619], [0.308, 3.471, 7.751], [4.493, 10.214, 7.751], [6.794, 5.826, 8.326], [3.65, 12.57, 8.326], [2.45, 5.175, 8.499], [6.634, 11.918, 8.499], [0.43, 0.945, 8.73], [4.614, 7.689, 8.73], [4.364, 1.859, 8.908], [1.22, 8.602, 8.908], [2.452, 0.882, 9.282], [6.636, 7.625, 9.282], [5.877, 0.402, 9.359], [2.733, 7.146, 9.359], [0.571, 4.445, 9.516], [4.755, 11.188, 9.516], [4.034, 3.974, 9.643], [0.896, 10.726, 9.638], [2.153, 2.989, 9.99], [6.339, 9.738, 9.994], [6.022, 3.952, 10.196], [2.901, 10.647, 10.177], [0.89, 6.386, 10.35], [5.07, 13.133, 10.364], [3.836, 5.776, 10.558], [8.09, 12.556, 10.499], [6.173, 1.399, 11.147], [3.005, 8.103, 11.207], [1.952, 0.76, 11.358], [6.072, 7.49, 11.297], [4.052, 3.303, 11.73], [0.911, 10.163, 11.698], [0.65, 4.083, 11.765], [4.839, 10.882, 11.792], [6.085, 3.17, 12.217], [2.933, 9.916, 12.215], [2.193, 2.669, 12.22], [6.412, 9.38, 12.172], [8.332, 13.427, 12.337], [4.136, 6.684, 12.39], [7.664, 6.218, 12.385], [4.502, 12.942, 12.414], [5.775, 5.366, 12.79], [2.581, 12.059, 12.788], [2.309, 5.898, 12.982], [6.494, 12.834, 12.909], [0.328, 1.848, 13.076], [4.581, 8.654, 13.063], [3.496, 1.326, 13.366], [7.801, 8.091, 13.082], [6.725, 3.786, 15.116], [8.776, 5.417, 14.908], [7.964, 7.978, 15.087], [7.28, 10.487, 15.079], [11.381, 4.566, 15.123], [10.685, 7.108, 15.167], [9.951, 9.647, 15.094], [9.293, 12.145, 14.899], [7.487, 1.276, 15.055], [13.305, 6.236, 14.93], [12.586, 8.828, 15.025], [11.889, 11.351, 15.097], [11.2, 13.911, 15.123], [9.428, 2.958, 15.157], [13.914, 12.964, 14.99], [12.164, 2.052, 14.902], [6.283, 2.292, 17.198], [8.281, 3.989, 17.237], [7.562, 6.488, 17.188], [6.816, 9.036, 17.204], [10.993, 3.098, 17.265], [10.266, 5.647, 17.284], [9.492, 8.19, 17.268], [8.808, 10.717, 17.243], [8.114, 13.236, 17.156], [12.93, 4.809, 17.273], [12.226, 7.322, 17.23], [11.491, 9.869, 17.276], [10.771, 12.42, 17.215], [8.985, 1.456, 17.281], [13.467, 11.552, 17.23], [12.772, 14.048, 17.25], [5.914, 0.809, 19.393], [7.876, 2.495, 19.393], [7.156, 5.024, 19.393], [6.435, 7.553, 19.393], [10.56, 1.652, 19.393], [9.839, 4.181, 19.393], [9.118, 6.71, 19.393], [8.397, 9.238, 19.393], [7.676, 11.767, 19.393], [12.522, 3.338, 19.393], [11.801, 5.867, 19.393], [11.08, 8.396, 19.393], [10.359, 10.924, 19.393], [9.638, 13.453, 19.393], [13.042, 10.082, 19.393], [12.321, 12.61, 19.393], [6.742, 3.619, 21.58], [8.704, 5.305, 21.58], [7.983, 7.834, 21.58], [7.262, 10.362, 21.58], [11.387, 4.462, 21.58], [10.666, 6.991, 21.58], [9.945, 9.52, 21.58], [9.224, 12.048, 21.58], [7.463, 1.09, 21.58], [13.349, 6.148, 21.58], [12.628, 8.677, 21.58], [11.907, 11.205, 21.58], [11.186, 13.734, 21.58], [9.425, 2.776, 21.58], [13.869, 12.891, 21.58], [12.108, 1.933, 21.58]]}, "run_times": ["search of a film's placings with PET-MAD (136 atoms): 153 s on 16 vCPUs (AMD EPYC).", "r²SCAN+rVV10 relaxation of a slab, 5 runs (64 to 136 atoms): 47 to 609 s each on 16 vCPUs (AMD EPYC, Intel Xeon).", "r²SCAN+rVV10 levels of a slab (136 atoms): 167 s on 16 vCPUs (Intel Xeon)."]}